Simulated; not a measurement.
{"formula": "LiYbO2", "space_group": "I4_1/amd", "property": "surface energy and band edges", "of": {"face": "(0 0 1)", "termination": "O, with LiYb at 0.25 Å beneath it as cut"}, "method": {"name": "r²SCAN on a slab", "program": "dft", "known_error": "Magnets with a gap are untested, and on ten faces of other crystals ionisation energies were on average 0.8 eV too low in r²SCAN and 0.4 eV off in HSE06, and up to 1.7 and 1.1 too low."}, "notes": ["The slab was started in the crystal's magnetic order, and no other was tried at the face.", "Its f electrons can settle in other orbitals than the crystal's, which isn't checked directly. In our tests that moved a metal's surface energy by about 0.1 J/m², and made an oxide's far too high.", "The band edges are the crystal's own, and leave out the face's states in the gap.", "The moments are sizes, for each element's outermost atoms, however deep those lie. Each is within a sphere whose radius is about 0.4 of its atom's shortest bond, so a change in that bond at the face changes the value by that alone.", "The cut breaks 10.5 Yb–O (2.25 to 2.27 Å) bonds per nm², besides 10.5 Li–O (2.71 to 2.81 Å) contacts, for the two new faces together.", "The slab's atoms weren't shaken in DFT, so any distortion that orders the orbitals at the face may have been missed. In our tests with a U on six faces whose ions have a choice of orbitals, shaking lowered two surface energies, by 12 and 23%.", "The slab is bare and stoichiometric. A learned potential (PET-OMat) chose its cut and starting positions, from which r²SCAN relaxed it, with its middle held. A reconstruction may have been missed.", "The remaining notes are on the crystal's structure and ground state.", "A real form can lie above another if it is made at high pressure or temperature. DFT can also misrank two forms, as r²SCAN puts rutile above anatase, and hcp Co above bcc.", "r²SCAN binds trivalent Yb too weakly, by about 0.6 eV for each Yb atom beyond its usual error, and divalent YbCl₂ by 0.4, in our tests against measurement. It also puts Yb's filled 4f levels too high, which narrows the gap of a compound of divalent Yb or closes it.", "The ground state's two gaps alone don't show whether spin–orbit coupling has inverted the bands.", "Beside the open 4f shell of trivalent Ce, Eu or Yb, the gap in r²SCAN usually opens at the 4f levels, and was 4 to 8 times too narrow in our tests on five oxides.", "With spin–orbit coupling a gap in r²SCAN is usually too narrow, unless the bands are inverted, so it needn't be nearer the real one than the gap without.", "r²SCAN can choose the wrong magnetic order, or give one to a crystal that really has none."], "caution": "Some of these results are doubtful; see the notes after them.", "values": {"surface_energy_J_per_m2": 0.79, "ionisation_energy_eV": 3.57, "electron_affinity_eV": 3.15, "gap_at_face_eV": 0.26, "empty_surface_states_below_conduction_bottom_eV": 0.15, "tensile_surface_stress_averaged_over_directions_N_per_m": 1.3, "outer_atoms_move_out_from_slab_middle_A": {"O": -0.31}, "moment_within_spheres_of_topmost_atoms_μB": {"Yb": 0.9}, "their_moment_within_spheres_in_the_crystal_μB": {"Yb": 0.94}}, "structure": {"origin_choice": 2, "cell": {"a": 4.371, "c": 10.03}, "sites": [["Li", "4a", 0, 0.75, 0.125], ["Yb", "4b", 0, 0.25, 0.375], ["O", "8e", 0, 0.25, 0.1498]], "relaxed_in": "r²SCAN", "starting_structure": "a calculated one from the Materials Project", "slab": {"atoms": 128, "thickness_A": 20.1, "surface_cell": {"a": 6.16, "b": 12.4, "gamma": 90.0}}}, "ground_state": {"method": "r²SCAN", "program": "dft", "energy_above_hull_meV_per_atom": 14, "magnetic_order": "ferromagnetic", "kind_of_order_is_decided_in_this_method": false}, "notes_on_the_results": {"notes": ["Relaxing forms new Li–O bonds of 2.10 Å in place of severed ones.", "A calculation of the band edges in HSE06 failed.", "The values leave out spin–orbit coupling, which takes the crystal's gap from 0.41 to 0.30 eV, and can move both band edges. If it inverts the bands, the real face may have states that cross the gap.", "The remaining notes are on the crystal's structure and ground state.", "The crystal lies 14 meV per atom above another structure of this formula, one built by analogy with a form of LiDyO₂, in space group Pnma.", "The magnetic order is undecided, since no other order was obtained on this structure.", "A distortion to a lower symmetry strains the crystal by up to 0.3% and shifts atoms by up to 0.06 Å, which is averaged out in the structure that is given."]}, "run_times": {"this_property": ["The learned potential PET-OMat, first guess at the structure, which DFT may not use (32 atoms): 15 s on 4 vCPUs (AMD EPYC).", "The learned potential PET-OMat, screening and relaxations of candidate slabs, 5 runs: from 12 s (at most 96 atoms) to 6.8 min (at most 200 atoms, 4 faces) on 16 vCPUs (AMD EPYC), summing to 16 min.", "r²SCAN relaxation in a fixed cell, 6 runs (spin-polarised, cell with vacuum): from 4.3 min (96 atoms, 8 k-points, 6 steps) to 21 min (128 atoms, 6 k-points, 5 steps) on 16 vCPUs (AMD EPYC), summing to 52 min.", "r²SCAN single point, 11 runs (spin-polarised): from 25 s (32 atoms, 105 k-points) to 8.9 min (192 atoms, 9 k-points, cell with vacuum) on 16 vCPUs (AMD EPYC), summing to 34 min.", "r²SCAN single point with band energies, 3 runs (spin-polarised, cell with vacuum): from 6.0 min (128 atoms, 15 k-points, bands at 17 k-points) to 16 min (192 atoms, 9 k-points, bands at 14 k-points) on 16 vCPUs (AMD EPYC), summing to 33 min.", "r²SCAN single point with band energies, 2 runs (8 atoms, bands at 1 k-point, spin-polarised): 15 s (64 k-points) and 24 s (180 k-points) on 4 vCPUs (AMD EPYC).", "HSE06 single point with band energies (8 atoms, 64 k-points, bands at 3 k-points, spin-polarised): 6.6 min on 16 vCPUs (AMD EPYC).", "HSE06 single point, with its SCF unconverged, 4 runs (96 atoms, spin-polarised, cell with vacuum): from 40 min to 54 min (both of those: 4 k-points) on 32 vCPUs, summing to 3.2 h.", "Together these used 141 vCPU-hours.", "These runs were for 3 cuts of its faces together."]}}